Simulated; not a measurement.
{"film": "amorphous In–Ga–Zn oxide (In:Ga:Zn = 1:3:6)", "defect": "a proton", "series": "Protons in whole cells of amorphous In–Ga–Zn oxides, from film to film", "method": "Plane-wave PAW DFT in our DFT code, at the one k-point (¼, ¼, ¼) and at the film's own fixed lattice. r²SCAN found the structures, with the middle of a smooth cutoff at 330 eV in the searches and then at 540 eV. HSE06, DD-PBE0 and HISS are single points at those structures, at 510 eV. DD-PBE0 has 1/ε∞ = 0.288 of exact exchange, by the film's calculated ε∞, and HISS is a double range-separated hybrid. An even number of electrons was relaxed without spin, and then tested for a lower magnetic state in r²SCAN, but not in the hybrids. \"HSE06, relaxed\" has each structure converged again in HSE06. The search alone was at the k-point (½, ½, ½). A site is named by the metals about its O in the perfect film. The proton was relaxed from three starts on every O, and from more on the lower ones, with no anneal of the film. The hydride was relaxed in holes throughout the cell, and again about the lowest. A minimum or a hop wasn't kept if its atoms that move over 0.5 Å are 20 or more, and form a chain across the cell, and so join their own images. A glass can relax for good when it's disturbed. So at low or limiting minima the defect was undone and the film relaxed, and any gain of over 0.05 eV was added back there, and at each minimum that is nearer to that film than to the first. That test can miss a gain, so a low site may still owe some of its depth to one. It can also find a gain that a form hadn't taken, which puts that form too high. At −1, H was also searched throughout the cell as a hydroxyl beside two electrons that metals trap, mostly by drawing two metals together as the O between them made way. That search was at (¼, ¼, ¼), and passed over any form whose undoing left the glass itself lower. Each such form has its own correction for images. It had no hops, so how fast it arises is unknown. Hops between those minima were then tried in rounds, the likeliest to carry the flow first, by nudged elastic bands or from guessed saddles, and each saddle was converged and relaxed down both sides. It gets the lesser of their gains, and lies no lower than either. A converged elastic band also joins its own ends, at its top, and a low one that failed to was run longer, with twice the images. A band can step over a narrow saddle or a gain, or pass through a minimum or a hop that spans the cell, and so may join its ends too low. The search paired only minima whose O lie within 3.5 Å in the perfect film, and tried at most two hops between two O. But the film can shift two O together, so a last stage also allowed pairs whose O lie further apart, and any hop that was guessed to be low. It tried those that were likely to lower the way across, in up to six rounds. The long-range barrier is the top of the lowest way that was found from a site to its own periodic image, over the cell's lowest site, without the zero-point energy. The diffusivity D is that of one defect in equilibrium on the whole periodic network, as the mean of three axes. The search aims at the lowest way in any direction, so D is often that of one channel, which repeats from cell to cell. Rates are from harmonic transition-state theory with quantum modes and no thermal expansion, times Skodje and Truhlar's tunnelling factor for a parabolic barrier. A prefactor is one saddle's rate divided by exp(−barrier/kT), so it includes the zero-point energy, which the barrier leaves out. Every method's rate has r²SCAN's prefactor, in which any other mode within 15 cm⁻¹ of zero counts as 15. The modes are the whole cell's, at the search's settings. A site's share of the time includes its vibrations' free energy, and a rate from the lowest site counts only for that site's share. Only the sites and saddles that matter most were converged at 540 eV, and have their own hybrids and modes. The rest keep the search's energies, moved as those moved on average, though a hybrid can reorder them by a few tenths of an eV. A linear fit of ours, of the hybrids' energies to interatomic distances, then picked any further minima of charge +1 that a hybrid might put under the lowest, and up to three of those were converged too. One was passed over if it lay in another relaxed film, or if its own or a neighbour's undoing showed a gain in r²SCAN, or by that fit one of over half its depth in a hybrid. No value is the fit's. It also picked saddles to converge, where their assumed heights made a hybrid's way across seem too low or too high. A step's free energy is never taken as lower than that of either end. Where unconverged minima more than halved D in that way, the weightiest were converged too. A missed hop would make D too low, and a missed deeper site too high. A real film also has rarer and deeper sites than one cell, and other defects that trap, so fewer defects should move more slowly there. A formation energy has the Fermi level at the same method's conduction edge, with the atoms at rest, counts O from ½O₂ and H from ½H₂, and has Kumagai and Oba's correction for a charge's images, as the mean over the cell's converged structures at that charge. The level is the Fermi level at which the lowest forms that were found at the two charges tie, wherever they lie in the cell. It's counted from that edge, so one in the gap is negative. D at the edge is for the Fermi level at the conduction edge, if the proton freely becomes the cell's lowest hydride or, where that was searched, its lowest hydroxyl beside two trapped electrons, which are assumed not to move. It counts H's own three modes in each. A hydride can in fact hop, which may raise it by several decades where the (+1/−1) level is in the gap, while a lower form at −1 would lower it. In, Ga and Zn count as bonded to O within 2.65, 2.35 and 2.5 Å, and to H within 2.45, 2.2 and 2.25. A bond to O is broken or made if it passes that by 0.15 Å on both sides.", "film's_making": "The film is modelled by 8 cubic, periodic and stoichiometric cells of 154 atoms, with no surface and no hydrogen of their own. A learned potential cooled each from a melt, at 10 K/ps from 1,900 to 700 K, at no pressure. r²SCAN relaxed the cells to zero pressure, though a cube keeps a shear stress of about 1 GPa, and aged them: it put a vacancy (neutral, and +2) or a proton at each O, or a hydride beside each metal atom, relaxed, undid that and relaxed again, and kept any form that was over 0.04 eV lower with no O–O or metal–metal bond. A wider search can still find lower ones. A sputtered or ALD film isn't made so, and its structure may differ.", "known_errors": "In six cells of different compositions, r²SCAN's search went on with more starts at every O and about 70% more hops, but within its limits on which minima it pairs. That moved the barrier by at most 0.04 eV (3%), and D at 300 °C by at most 0.4 of a decade. An anneal by a learned potential, of 32 ps at up to 900 K, then led to a deeper site in two, by 0.12 and 0.18 eV (9 and 15% of the barrier, and about a decade in D), or in all six, by up to 0.5, if changes that span the cell count. In 14 cells the lowest site and the two weightiest saddles were converged again in a cell eight times as large, in r²SCAN at the lower cutoff and with no new search. The heights of 27 saddles moved by 0.12 eV (root mean square; 9% of the mean barrier), and by up to 0.3, while 1 didn't converge. None of those cells was of lowered density. Some of a site's depth in a hybrid may be a gain of the film's that r²SCAN lacks. The remaining tests were of single hops in such films. At the full cutoff and with opposite finite differences, 12 hops' r²SCAN prefactors moved by 0.08 of a decade (root mean square; 20%), but the harmonic approximation itself wasn't tested. At the same structures, 31 r²SCAN barriers differed in VASP by 0.05 eV (root mean square; 6%). Against the RPA at the same structures, 36 barriers of defects with H were on average 12% lower in r²SCAN, and 7 to 8% in HSE06 and DD-PBE0, while HISS's scattered by 12%. For 24 of bare vacancies, the root mean square difference was 5% in HSE06 and DD-PBE0, 10% in r²SCAN and 14% in HISS.", "lab_check": "For H⁺ in crystalline In₂O₃, HSE06's diffusivity at 450 °C was 6 times the measured one, within our bar of 30 times, but its activation energy was 44% (0.21 eV) too high, which misses our bar of 25%. In amorphous InGaZnO₄, HSE06's diffusivity (a geometric mean of eight cells) was off from four measured ones by a factor of 12 (from the logarithms' root mean square), within the bar of 30, being about 12 times too low at 100 °C and 19 times too high at 400. Its activation energy was 54% (0.44 eV) over the slope through those four, which misses the bar of 25%, and the other methods' were 46 to 68% over. The search was widened after the first comparison, in which HSE06 had a factor of 14 and 61%. The four are from one study, by way of a later paper's figure, of films rich in H whose ratio we took to be 1:1:1, and don't lie on one line: deuterium's slope up to 200 °C is 0.89 eV, and H's from 300 °C is 1.29. In crystalline ZnO, where we set no bar as measured slopes disagree, HSE06's diffusivity at 300 °C was about 85 times two measured ones, which traps may lower. Models of films' anneals and transistors' drift that were built on like calculations have missed their tests against measurements.", "cell": {"name": "cell 8", "atoms": "In7 Ga21 Zn42 O84", "side_Å": 12.48, "film's_density_g/cm³": 5.44, "defects_per_cm³": "5e+20"}, "search": "384 relaxations and 363 tried hops (3 of them in the last stage) gave 357 minima and 289 saddles that were kept. Of those, 5 sites and 11 tops were converged at 540 eV and kept, which in r²SCAN at 300 °C have 96% of the defect's time and 72% of the resistance. The main ones are given.", "lowest_sites": [{"site": "O 109 (InZn2)", "hydrogen": [{"nearest_O_Å": 0.987, "next_O_Å": 1.86, "between_those_O_Å": 2.83, "nearest_O's_metals": "Zn at 2.03 Å (5 O), Zn at 2.17 Å (4 O), In at 2.28 Å (6 O)", "Bader_charge_e": 0.61}], "film's_change": {"furthest_move": "O by 0.30 Å"}, "over_the_lowest_eV": {"r²SCAN": 0.0, "HSE06": 0.0, "DD-PBE0": 0.0, "HISS": 0.03, "HSE06, relaxed": 0.0}, "share_of_the_defect's_time_in_r²SCAN": {"100 °C": "65%", "400 °C": "48%"}}, {"site": "O 109 (InZn2)", "hydrogen": [{"nearest_O_Å": 0.988, "next_O_Å": 1.84, "between_those_O_Å": 2.82, "nearest_O's_metals": "Zn at 2.03 Å (5 O), Zn at 2.18 Å (4 O), In at 2.29 Å (6 O)", "Bader_charge_e": 0.61}], "film's_change": {"furthest_move": "O by 0.49 Å", "bonds_broken": "1 Zn–O"}, "over_the_lowest_eV": {"r²SCAN": 0.02, "HSE06": 0.0, "DD-PBE0": 0.0, "HISS": 0.0, "HSE06, relaxed": 0.0}, "share_of_the_defect's_time_in_r²SCAN": {"100 °C": "34%", "400 °C": "32%"}}], "lowest_way_across_in_r²SCAN": {"steps": 14, "sites": "O 125 (InGaZn), O 151 (GaZn2), O 106 (GaZn2), O 100 (Zn3), O 111 (InZn3), O 120 (GaZn2), O 101 (InGaZn), O 125 (InGaZn)"}, "limiting_steps": [{"step": "the proton moves to another O", "top": "a saddle", "sites": ["InZn3", "Ga2Zn"], "H_moves_Å": 3.24, "film's_change": {"furthest_move": "Zn by 1.34 Å", "move_over_0.5_Å": "2 Zn", "bonds_broken": "2 Zn–O", "bonds_made": "2 Zn–O"}, "hydrogen": [{"nearest_O_Å": 1.123, "next_O_Å": 1.4, "between_those_O_Å": 2.52, "nearest_O's_metals": "Ga at 1.91 Å (4 O), Ga at 1.94 Å (4 O)", "Bader_charge_e": 0.61}], "atoms_within_3.5_Å_of_the_moving_H_xyz": "H 0.00 0.00 0.00; O -0.83 -0.46 -0.60; O 1.10 0.58 0.65; Zn 1.39 -1.23 1.54; Zn 1.14 2.03 -0.76; Ga -1.49 -2.02 0.30; Zn -1.76 1.68 0.71; Ga -0.53 -0.10 -2.48; O 1.12 0.87 -2.32; O -0.37 -2.07 1.81; O -1.19 0.90 2.41; O -0.38 2.87 0.22; In 2.29 -0.89 -1.68; O 2.33 -2.02 0.00; In 0.60 2.03 2.26; O 0.42 -1.63 -2.87", "imaginary_wavenumber_cm⁻¹": 388, "over_the_lowest_site_eV": {"r²SCAN": 1.31, "HSE06": 1.35, "DD-PBE0": 1.37, "HISS": 1.42, "HSE06, relaxed": 1.35}, "prefactor_from_r²SCAN's_lowest_site_THz": {"100 °C": 260.0, "200 °C": 140.0, "300 °C": 97.0, "400 °C": 74.0}, "share_of_the_network's_resistance_in_r²SCAN": {"100 °C": "23%", "400 °C": "15%"}}, {"step": "the proton turns on its O", "top": "a saddle", "sites": ["InGaZn"], "H_moves_Å": 1.51, "film's_change": {"furthest_move": "Zn by 1.19 Å", "move_over_0.5_Å": "1 Zn and 2 O", "bonds_broken": "1 In–O and 1 Zn–O", "bonds_made": "3 Zn–O"}, "hydrogen": [{"nearest_O_Å": 0.962, "next_O_Å": 2.24, "between_those_O_Å": 2.71, "nearest_O's_metals": "Ga at 1.84 Å (4 O), In at 2.22 Å (6 O)", "Bader_charge_e": 0.55}], "atoms_within_3.5_Å_of_the_moving_H_xyz": "H 0.00 0.00 0.00; O -0.80 -0.52 -0.13; O 0.51 1.08 -1.89; Ga -0.74 -1.99 0.98; Zn 2.13 0.61 -0.96; O -0.80 2.00 1.44; In -0.19 2.54 -0.56; In -1.59 0.01 -2.14; O 1.79 2.07 0.61; Ga -1.72 0.61 2.20; O 1.05 -2.43 1.14; O 0.97 -0.03 2.79; O -2.06 1.88 -1.33; Ga 2.20 -1.11 1.93; O 3.11 -0.33 0.51; O -1.51 -1.32 2.52; Zn 0.85 1.98 2.52", "imaginary_wavenumber_cm⁻¹": 156, "over_the_lowest_site_eV": {"r²SCAN": 1.26, "HSE06": 1.28, "DD-PBE0": 1.29, "HISS": 1.38, "HSE06, relaxed": 1.27}, "prefactor_from_r²SCAN's_lowest_site_THz": {"100 °C": 350.0, "200 °C": 330.0, "300 °C": 330.0, "400 °C": 330.0}, "share_of_the_network's_resistance_in_r²SCAN": {"100 °C": "17%", "400 °C": "14%"}, "sets_the_barrier_in": ["r²SCAN", "HSE06", "HSE06, relaxed"]}, {"step": "the proton moves to another O, with its O–H bond whole at the top", "top": "a saddle", "sites": ["GaZn2", "InGaZn"], "H_moves_Å": 1.87, "film's_change": {"furthest_move": "Zn by 1.20 Å", "move_over_0.5_Å": "2 Zn, 5 O and 1 In", "bonds_broken": "1 In–O and 3 Zn–O", "bonds_made": "4 Zn–O"}, "hydrogen": [{"nearest_O_Å": 0.969, "next_O_Å": 2.37, "between_those_O_Å": 2.64, "nearest_O's_metals": "Ga at 1.86 Å (4 O), In at 2.24 Å (6 O)", "Bader_charge_e": 0.57}], "atoms_within_3.5_Å_of_the_moving_H_xyz": "H 0.00 0.00 0.00; O -0.79 0.29 0.47; Ga -1.00 -1.06 1.74; O 0.37 2.05 -1.12; O 0.60 -2.15 -1.02; In -1.92 0.88 -1.38; Zn 1.99 1.59 -0.19; O 0.77 -1.59 1.98; Zn 1.13 -0.77 -2.36; O -0.78 -0.36 -2.66; O 2.59 0.16 -1.57; Ga 1.20 -2.80 0.56; O 2.84 0.55 1.30; O -2.00 -2.37 1.03; In -0.44 3.23 0.39; Zn -1.09 -2.36 -2.09; Ga 1.93 -0.25 2.72", "imaginary_wavenumber_cm⁻¹": 87, "over_the_lowest_site_eV": {"r²SCAN": 1.19, "HSE06": 1.18, "DD-PBE0": 1.19, "HISS": 1.23, "HSE06, relaxed": 1.18}, "prefactor_from_r²SCAN's_lowest_site_THz": {"100 °C": 120.0, "200 °C": 130.0, "300 °C": 130.0, "400 °C": 130.0}, "share_of_the_network's_resistance_in_r²SCAN": {"100 °C": "10%", "400 °C": "14%"}}, {"step": "the film rearranges about the defect", "top": "a saddle", "sites": ["In2Zn2"], "H_moves_Å": 0.33, "film's_change": {"furthest_move": "Zn by 0.89 Å", "move_over_0.5_Å": "1 Zn and 2 O", "bonds_broken": "1 Zn–O", "bonds_made": "3 Zn–O"}, "hydrogen": [{"nearest_O_Å": 1.006, "next_O_Å": 1.68, "between_those_O_Å": 2.68, "nearest_O's_metals": "Zn at 1.98 Å (4 O), In at 2.15 Å (6 O), Zn at 2.20 Å (5 O)", "Bader_charge_e": 0.58}], "atoms_within_3.5_Å_of_the_moving_H_xyz": "H 0.00 0.00 0.00; O 0.37 0.79 0.49; O -0.70 -1.31 -0.77; Zn 1.00 -1.03 1.56; Zn 0.45 1.80 -1.20; In -2.22 -0.51 0.47; O -0.84 -0.81 2.26; O 2.34 -1.25 0.14; Zn 1.08 -2.46 -0.81; In -0.50 1.68 2.25; Zn -1.30 -0.54 -2.49; O 2.15 1.13 -1.78; O -2.39 1.39 1.28; O -0.74 1.40 -2.76; O -2.96 0.17 -1.63; O 0.37 -3.24 0.96; Ga 3.40 0.10 -0.81", "imaginary_wavenumber_cm⁻¹": 63, "over_the_lowest_site_eV": {"r²SCAN": 1.28, "HSE06": 1.28, "DD-PBE0": 1.28, "HISS": 1.31, "HSE06, relaxed": 1.28}, "prefactor_from_r²SCAN's_lowest_site_THz": {"100 °C": 57.0, "200 °C": 53.0, "300 °C": 50.0, "400 °C": 48.0}, "share_of_the_network's_resistance_in_r²SCAN": {"100 °C": "13%", "400 °C": "12%"}, "sets_the_barrier_in": ["DD-PBE0", "HISS"]}], "long-range_barrier_eV": {"r²SCAN": 1.26, "HSE06": 1.28, "DD-PBE0": 1.28, "HISS": 1.31, "HSE06, relaxed": 1.27}, "its_range_across_methods": {"eV": 0.05, "percent_of_their_mean": 4}, "that_barrier_plus_the_lowest_site's_formation_energy_eV": {"r²SCAN": 0.18, "HSE06": 0.42, "DD-PBE0": 0.86, "HISS": 0.79, "HSE06, relaxed": 0.44}, "level_(+1/−1)_between_the_lowest_forms,_with_H⁻_alone_at_−1,_from_the_conduction_edge_eV": {"r²SCAN": 0.85, "HSE06": 0.65, "DD-PBE0": 0.2, "HISS": 0.31, "HSE06, relaxed": 0.63}, "that_level_with_the_lower_of_H⁻_and_a_hydroxyl_beside_two_trapped_electrons_eV": {"r²SCAN": 0.8, "HSE06": 0.54, "DD-PBE0": 0.11, "HISS": 0.26, "HSE06, relaxed": 0.52}, "methods_agree_on_that_one's_sign": true, "diffusivity": {"100 °C": {"log10_of_D_in_cm²/s": {"r²SCAN": -17.2, "HSE06": -17.3, "DD-PBE0": -17.5, "HISS": -18.2, "HSE06, relaxed": -17.3}, "range_in_decades": 1.1, "log10_of_D_at_the_edge": "the same", "proton's_over_deuteron's_in_r²SCAN": 1.4}, "200 °C": {"log10_of_D_in_cm²/s": {"r²SCAN": -13.7, "HSE06": -13.9, "DD-PBE0": -14.0, "HISS": -14.6, "HSE06, relaxed": -13.8}, "range_in_decades": 0.8, "log10_of_D_at_the_edge": "the same", "proton's_over_deuteron's_in_r²SCAN": 1.3}, "300 °C": {"log10_of_D_in_cm²/s": {"r²SCAN": -11.5, "HSE06": -11.6, "DD-PBE0": -11.8, "HISS": -12.2, "HSE06, relaxed": -11.6}, "range_in_decades": 0.7, "log10_of_D_at_the_edge": "the same", "proton's_over_deuteron's_in_r²SCAN": 1.3}, "400 °C": {"log10_of_D_in_cm²/s": {"r²SCAN": -10.0, "HSE06": -10.0, "DD-PBE0": -10.2, "HISS": -10.6, "HSE06, relaxed": -10.0}, "range_in_decades": 0.6, "log10_of_D_at_the_edge": "the same", "proton's_over_deuteron's_in_r²SCAN": 1.3}}, "Arrhenius_fit_of_D": {"activation_energy_eV": {"r²SCAN": 1.2, "HSE06": 1.22, "DD-PBE0": 1.21, "HISS": 1.28, "HSE06, relaxed": 1.21}, "log10_of_D0_in_cm²/s": {"r²SCAN": -0.9, "HSE06": -0.9, "DD-PBE0": -1.1, "HISS": -1.0, "HSE06, relaxed": -0.9}}, "notes": ["The defect was undone at 64 minima of charge +1, and the film gained under 0.05 eV at each."], "run_times": ["rough r²SCAN relaxations of a search, in our DFT code, 67 runs (154 atoms): 33 to 201 s each on 4 vCPUs (AMD EPYC, Intel Xeon).", "rough r²SCAN searches for saddles, from guesses or nudged elastic bands, with their descents, in our DFT code, 120 runs (155 atoms): 511 to 3,820 s each on 4 vCPUs (AMD EPYC, Intel Xeon).", "rough r²SCAN searches for saddles, from guesses or nudged elastic bands, with their descents, in our DFT code, 3 runs (155 atoms): 258 to 475 s each on 8 vCPUs (AMD EPYC, Intel Xeon).", "rough r²SCAN relaxations of a search, in our DFT code, 3 runs (154 atoms): 35 to 61 s each on 8 vCPUs (AMD EPYC, Intel Xeon).", "r²SCAN relaxation and single point, in our DFT code (155 atoms): 14 s on one H100.", "single points in HSE06, DD-PBE0, HISS, with the search for lower states, in our DFT code, 14 runs (155 atoms): 34 to 76 s each on one H200.", "HSE06 relaxation and single point, in our DFT code, 5 runs (155 atoms): 18 to 25 s each on one H200.", "the whole cell's rough r²SCAN force constants, by finite differences, in our DFT code, 13 runs (155 atoms): 96 to 120 s each on one H200.", "r²SCAN relaxation and single point, in our DFT code, 5 runs (155 atoms): 11 to 17 s each on one H200.", "HSE06 relaxation and single point, in our DFT code, 2 runs (155 atoms): 21 to 26 s each on one H100.", "r²SCAN saddle search and single point, in our DFT code, 8 runs (155 atoms): 12 to 15 s each on one H200.", "HSE06 saddle search and single point, in our DFT code, 8 runs (155 atoms): 22 to 34 s each on one H200.", "the molecule H₂ in each method, in our DFT code (2 atoms): 46 s on one H200.", "r²SCAN saddle search and single point, in our DFT code (155 atoms): 326 s on 8 vCPUs (AMD EPYC).", "single points in HSE06, DD-PBE0, HISS, with the search for lower states, in our DFT code, 2 runs (155 atoms): 43 to 44 s each on one H100.", "HSE06 saddle search and single point, in our DFT code (155 atoms): 26 s on one H100.", "the whole cell's rough r²SCAN force constants, by finite differences, in our DFT code (155 atoms): 110 s on one H100.", "r²SCAN relaxation and single point, in our DFT code (155 atoms): 278 s on 8 vCPUs (AMD EPYC)."]}